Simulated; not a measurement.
{"formula": "Mg2ZnP2", "space_group": "P3m1", "property": "point defect", "of": {"defect": "Al on Zn's site"}, "method": {"name": "HSE06 supercell at one k-point, with the atoms held where r²SCAN left them after a search in PBEsol, and corrected for its size", "program": "VASP 6.6.1, with our DFT code for the band gap and the permittivities, and pydefect 0.10.1 for the correction"}, "notes": ["Charges from +1 to −1 were calculated, in a supercell of 50 atoms whose images lie 9.6 Å apart. There, at one mean-value k-point, away from Γ, VASP relaxed ten defect structures with PBEsol, and then, with r²SCAN, the best at each charge that the defect held. A relaxation stops, often at its first step in the second functional, once it is predicted to gain under 4 meV more in the first or 8 meV in the second, and that gain is counted. One that runs out of steps may have up to 50 meV left. The size correction (after Kumagai and Oba) uses a static permittivity of 22 to 26 by axis.", "Only the nearest neighbours are listed, so longer bonds may be left out.", "A shallow level's depth isn't the hybrid's own, since the model takes its mass and permittivity from the study in r²SCAN.", "The remaining notes are on the crystal's structure and ground state.", "The gap in r²SCAN is typically 20 to 30% too narrow, by our tests."], "caution": "Some of these results are doubtful; see the notes after them.", "structure": {"cell": {"a": 4.015, "c": 6.551}, "sites": [["Mg", "1a", 0, 0, 0], ["Mg", "1b", "1/3", "2/3", 0.3596], ["Zn", "1c", "2/3", "1/3", 0.7272], ["P", "1a", 0, 0, 0.6099], ["P", "1c", "2/3", "1/3", 0.1335]], "relaxed_in": "r²SCAN", "starting_structure": "a calculated one from the Materials Project"}, "values": {"host_band_gap_eV": 1.65, "stable_charges": [1, 0], "transition_levels": [{"charges": "+1/0", "above_valence_band_eV": 1.65, "below_conduction_band_eV": 0.0, "kind": "shallow donor"}]}, "ground_state": {"method": "r²SCAN", "program": "our DFT code", "energy_above_hull_meV_per_atom": 15, "magnetic_order": "none"}, "notes_on_the_results": {"notes": ["VASP then ran HSE06 on two of the defect's structures and on the perfect cell, with the atoms held. Those are the states that were stable in r²SCAN or might become so, and the hybrid hasn't tested any other charge. The valence-band top is the perfect cell's highest level, moved by r²SCAN's step from its k-point to the true top, and the gap of 1.7 eV is HSE06's by our DFT code.", "As the Fermi level rises through the gap, the defect's charge goes from +1 to 0. (+1/0) is shallow: no deeper state of its electron was found, and a hydrogen-like model with a calculated band mass of 0.27 free-electron masses binds it by under 0.01 eV. No negative state was found to be stable in the gap.", "Counting from the valence-band top, the study from r²SCAN's energies, in the same gap, has (+1/0) shallow, under 0.01 eV from the conduction-band bottom by a hydrogen-like model.", "At a charge of +1, it has 4 P at 2.40 to 2.50 Å and 3 Mg at 2.96 to 2.99 Å, where Zn had 4 P at 2.44 to 2.66 Å and 3 Mg at 2.93 Å.", "In HSE06 some of the charge is in a band at a charge of 0, so that state is left out.", "At a charge of −1 the extra electrons spread widely from each of the search's usual starting structures that settled in PBEsol, whose conduction band lies too low. So four distorted starting structures were relaxed again at a k-point where that band lies 0.62 eV higher. None gave a settled structure with those electrons localised in the gap. A DX centre isn't ruled out.", "These further numbers aren't settled. A state at a charge of 0 isn't counted, since some of the charge is in a band. If it is counted, then by HSE06's own states, at +1 and 0, (+1/0) lies 0.08 eV below the conduction-band bottom. The energy of so spread an electron depends on the cell. At its one k-point, the perfect crystal's lowest empty level lies 0.25 eV above the conduction-band bottom, and the electron gains up to 0.14 eV by exchange with itself."], "on_the_method": {"known_error": "Twenty donors' levels were 0.13 eV from measured ones on average, but the eight deeper than 0.1 eV were 0.3 off and the worst 1.2."}}, "run_times": {"this_property": ["Our DFT code, r²SCAN single point (5 atoms, 144 k-points): 5 s on 4 vCPUs (AMD EPYC).", "Our DFT code, HSE06 single point with band energies (5 atoms, 196 k-points, bands at 3 k-points): 33 s on 16 vCPUs (AMD EPYC).", "Our DFT code, r²SCAN single point with band energies (5 atoms, 243 k-points, bands at 4 k-points): 6 s on 4 vCPUs (AMD EPYC).", "Our DFT code, r²SCAN DFPT Γ-point phonons, permittivity and Born charges with their ground state (5 atoms, 196 k-points, 600-point k-mesh for the density and further k-points of its own for the field's response): 52 s on 4 vCPUs (AMD EPYC 9R45).", "pydefect, finite-size charge corrections, 10 runs: 2 to 3 s each on 4 vCPUs (AMD EPYC), summing to 24 s.", "Its runs, timed or not, include those on the perfect crystal, and the semilocal search for the defect's structures."]}}